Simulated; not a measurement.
{"series": "A free film of a compound in the phase monoclinic (P2₁/c) with (001) faces, 6 layers of cations thick, at its crystal's own lattice, with 2 × (O replaced by NH) on each face of the cell", "what_changes": "the compound", "about": "These values are gathered from the members' own records, and the series may have further members that aren't given here. A pair of members is compared in the methods that have both. The methods disagree on it if two put it in opposite orders, each by more than any stated margin, and it's otherwise too close to tell if one is within that margin. Signs are counted likewise. A percentage is null where the mean size is within the margin. Agreement between methods doesn't show that they're right.", "quantities": [{"quantity": "the mean surface energy of its two faces, against free NH3 and H2O at 0 K, in J/m²", "methods_and_checks": ["Single points, in VASP unless another code is named, on r²SCAN+rVV10 structures that the learned potential PET-MAD searched, at 0 K with static nuclei. One-shot HSE06 is HSE06's energy and levels on r²SCAN+rVV10's orbitals, without self-consistency. It hasn't been checked against measurements. A search with twice the effort, from another seed, found a lower form, by over 0.02 J/m², in 3 of 34 films with an ending or moved ions that keep their phase. The largest gain was 0.09 J/m², or 8% of their mean surface energy. The records give the forms so found, but a film with no such start may have missed as much."], "members": [{"member": "HfO2", "r²SCAN+rVV10": 3.27, "r²SCAN": 3.054, "PBEsol": 2.804, "LDA": 3.058, "one-shot HSE06": 2.777, "HSE06": 2.77}, {"member": "ZrO2", "r²SCAN+rVV10": 3.079, "r²SCAN": 2.88, "PBEsol": 2.667, "LDA": 2.93, "one-shot HSE06": 2.648, "HSE06": 2.651}, {"member": "Hf0.5Zr0.5O2", "r²SCAN+rVV10": 3.166, "r²SCAN": 2.955, "PBEsol": 2.725, "LDA": 2.992, "one-shot HSE06": 2.694, "HSE06": 2.691}], "agreement": {"margin": 0.02, "all methods": {"on_each_member's_sign": {"agree": 3, "disagree": 0}, "on_each_pair's_order": {"agree": 3, "disagree": 0}}, "r²SCAN against r²SCAN+rVV10": {"on_each_member's_sign": {"agree": 3, "disagree": 0}, "on_each_pair's_order": {"agree": 3, "disagree": 0}, "mean_difference": -0.209, "mean_absolute_difference_as_percent_of_the_mean_size": 6.6, "mean_absolute_difference_in_changes_between_members_as_percent_of_their_mean_size": 8.9}, "PBEsol against r²SCAN+rVV10": {"on_each_member's_sign": {"agree": 3, "disagree": 0}, "on_each_pair's_order": {"agree": 3, "disagree": 0}, "mean_difference": -0.44, "mean_absolute_difference_as_percent_of_the_mean_size": 13.9, "mean_absolute_difference_in_changes_between_members_as_percent_of_their_mean_size": 28.3}, "LDA against r²SCAN+rVV10": {"on_each_member's_sign": {"agree": 3, "disagree": 0}, "on_each_pair's_order": {"agree": 3, "disagree": 0}, "mean_difference": -0.178, "mean_absolute_difference_as_percent_of_the_mean_size": 5.6, "mean_absolute_difference_in_changes_between_members_as_percent_of_their_mean_size": 33.0}, "one-shot HSE06 against r²SCAN+rVV10": {"on_each_member's_sign": {"agree": 3, "disagree": 0}, "on_each_pair's_order": {"agree": 3, "disagree": 0}, "mean_difference": -0.465, "mean_absolute_difference_as_percent_of_the_mean_size": 14.7, "mean_absolute_difference_in_changes_between_members_as_percent_of_their_mean_size": 32.5}, "HSE06 against r²SCAN+rVV10": {"on_each_member's_sign": {"agree": 3, "disagree": 0}, "on_each_pair's_order": {"agree": 3, "disagree": 0}, "mean_difference": -0.468, "mean_absolute_difference_as_percent_of_the_mean_size": 14.7, "mean_absolute_difference_in_changes_between_members_as_percent_of_their_mean_size": 37.7}}}, {"quantity": "the film's energy over the compound's usual crystal, against free NH3 and H2O at 0 K, in meV per cation", "methods_and_checks": ["Single points, in VASP unless another code is named, on r²SCAN+rVV10 structures that the learned potential PET-MAD searched, at 0 K with static nuclei. One-shot HSE06 is HSE06's energy and levels on r²SCAN+rVV10's orbitals, without self-consistency. It hasn't been checked against measurements. A search with twice the effort, from another seed, found a lower form, by over 0.02 J/m², in 3 of 34 films with an ending or moved ions that keep their phase. The largest gain was 0.09 J/m², or 8% of their mean surface energy. The records give the forms so found, but a film with no such start may have missed as much."], "members": [{"member": "HfO2", "r²SCAN+rVV10": 896.8, "r²SCAN": 837.6, "PBEsol": 769.0, "LDA": 838.8, "one-shot HSE06": 761.5, "HSE06": 759.6}, {"member": "ZrO2", "r²SCAN+rVV10": 859.9, "r²SCAN": 804.3, "PBEsol": 744.9, "LDA": 818.3, "one-shot HSE06": 739.4, "HSE06": 740.3}, {"member": "Hf0.5Zr0.5O2", "r²SCAN+rVV10": 876.5, "r²SCAN": 818.0, "PBEsol": 754.4, "LDA": 828.2, "one-shot HSE06": 745.7, "HSE06": 745.0}], "agreement": {"margin": 3.0, "all methods": {"on_each_member's_sign": {"agree": 3, "disagree": 0}, "on_each_pair's_order": {"agree": 3, "disagree": 0}}, "r²SCAN against r²SCAN+rVV10": {"on_each_member's_sign": {"agree": 3, "disagree": 0}, "on_each_pair's_order": {"agree": 3, "disagree": 0}, "mean_difference": -57.8, "mean_absolute_difference_as_percent_of_the_mean_size": 6.6, "mean_absolute_difference_in_changes_between_members_as_percent_of_their_mean_size": 9.8}, "PBEsol against r²SCAN+rVV10": {"on_each_member's_sign": {"agree": 3, "disagree": 0}, "on_each_pair's_order": {"agree": 3, "disagree": 0}, "mean_difference": -122.0, "mean_absolute_difference_as_percent_of_the_mean_size": 13.9, "mean_absolute_difference_in_changes_between_members_as_percent_of_their_mean_size": 34.7}, "LDA against r²SCAN+rVV10": {"on_each_member's_sign": {"agree": 3, "disagree": 0}, "on_each_pair's_order": {"agree": 3, "disagree": 0}, "mean_difference": -49.3, "mean_absolute_difference_as_percent_of_the_mean_size": 5.6, "mean_absolute_difference_in_changes_between_members_as_percent_of_their_mean_size": 44.4}, "one-shot HSE06 against r²SCAN+rVV10": {"on_each_member's_sign": {"agree": 3, "disagree": 0}, "on_each_pair's_order": {"agree": 3, "disagree": 0}, "mean_difference": -129.0, "mean_absolute_difference_as_percent_of_the_mean_size": 14.7, "mean_absolute_difference_in_changes_between_members_as_percent_of_their_mean_size": 40.1}, "HSE06 against r²SCAN+rVV10": {"on_each_member's_sign": {"agree": 3, "disagree": 0}, "on_each_pair's_order": {"agree": 3, "disagree": 0}, "mean_difference": -129.0, "mean_absolute_difference_as_percent_of_the_mean_size": 14.7, "mean_absolute_difference_in_changes_between_members_as_percent_of_their_mean_size": 47.7}}}, {"quantity": "the film's gap, in eV", "methods_and_checks": ["Single points, in VASP unless another code is named, on r²SCAN+rVV10 structures that the learned potential PET-MAD searched, at 0 K with static nuclei. One-shot HSE06 is HSE06's energy and levels on r²SCAN+rVV10's orbitals, without self-consistency. The crystals' ionisation energies in HSE06, one-shot or self-consistent, against 9 from photoemission on oxides and GaN: 7% off on average (our mark is 10%), and 3 are too large in size; the changes between them are 71% off (mark 50%), and 24 of 27 go the right way. This missed our marks. A search with twice the effort, from another seed, found a lower form, by over 0.02 J/m², in 3 of 34 films with an ending or moved ions that keep their phase. The largest gain was 0.09 J/m², or 8% of their mean surface energy. The records give the forms so found, but a film with no such start may have missed as much. With hydrogen on the faces, the levels depend on which of several nearly tied arrangements is lowest. In 33 of our first 94 watered films with several forms, those within 0.1 eV of each other differed by over 0.5 eV in the vacuum's step, and by up to 1.9 eV, or 30% of an ionisation energy. One-shot gaps are wider than self-consistent ones by 10% in TiO2, 32% in CeO2, and within 5% of them in our other compounds that had both."], "members": [{"member": "HfO2", "r²SCAN+rVV10": 3.63, "one-shot HSE06": 4.56, "HSE06": 4.45}, {"member": "ZrO2", "r²SCAN+rVV10": 3.51, "one-shot HSE06": 4.48, "HSE06": 4.4}, {"member": "Hf0.5Zr0.5O2", "r²SCAN+rVV10": 3.52, "one-shot HSE06": 4.48, "HSE06": 4.4}], "agreement": {"margin": 0.05, "all methods": {"on_each_member's_sign": {"agree": 3, "disagree": 0}, "on_each_pair's_order": {"agree": 0, "disagree": 0, "too_close_to_tell": 3}}, "one-shot HSE06 against r²SCAN+rVV10": {"on_each_member's_sign": {"agree": 3, "disagree": 0}, "on_each_pair's_order": {"agree": 2, "disagree": 0, "too_close_to_tell": 1}, "mean_difference": 0.953, "mean_absolute_difference_as_percent_of_the_mean_size": 26.8, "mean_absolute_difference_in_changes_between_members_as_percent_of_their_mean_size": 33.3}, "HSE06 against r²SCAN+rVV10": {"on_each_member's_sign": {"agree": 3, "disagree": 0}, "on_each_pair's_order": {"agree": 0, "disagree": 0, "too_close_to_tell": 3}, "mean_difference": 0.863, "mean_absolute_difference_as_percent_of_the_mean_size": 24.3, "mean_absolute_difference_in_changes_between_members_as_percent_of_their_mean_size": 58.3}}}, {"quantity": "the crystal's ionisation energy through the film's faces, as their mean, in eV", "methods_and_checks": ["Single points, in VASP unless another code is named, on r²SCAN+rVV10 structures that the learned potential PET-MAD searched, at 0 K with static nuclei. One-shot HSE06 is HSE06's energy and levels on r²SCAN+rVV10's orbitals, without self-consistency. The crystals' ionisation energies in HSE06, one-shot or self-consistent, against 9 from photoemission on oxides and GaN: 7% off on average (our mark is 10%), and 3 are too large in size; the changes between them are 71% off (mark 50%), and 24 of 27 go the right way. This missed our marks. A search with twice the effort, from another seed, found a lower form, by over 0.02 J/m², in 3 of 34 films with an ending or moved ions that keep their phase. The largest gain was 0.09 J/m², or 8% of their mean surface energy. The records give the forms so found, but a film with no such start may have missed as much. With hydrogen on the faces, the levels depend on which of several nearly tied arrangements is lowest. In 33 of our first 94 watered films with several forms, those within 0.1 eV of each other differed by over 0.5 eV in the vacuum's step, and by up to 1.9 eV, or 30% of an ionisation energy. One-shot gaps are wider than self-consistent ones by 10% in TiO2, 32% in CeO2, and within 5% of them in our other compounds that had both."], "members": [{"member": "HfO2", "r²SCAN+rVV10": 5.83, "one-shot HSE06": 6.57, "HSE06": 6.46}, {"member": "ZrO2", "r²SCAN+rVV10": 5.9, "one-shot HSE06": 6.63, "HSE06": 6.53}, {"member": "Hf0.5Zr0.5O2", "r²SCAN+rVV10": 6.01, "one-shot HSE06": 6.75, "HSE06": 6.65}], "agreement": {"margin": 0.05, "all methods": {"on_each_member's_sign": {"agree": 3, "disagree": 0}, "on_each_pair's_order": {"agree": 3, "disagree": 0}}, "one-shot HSE06 against r²SCAN+rVV10": {"on_each_member's_sign": {"agree": 3, "disagree": 0}, "on_each_pair's_order": {"agree": 3, "disagree": 0}, "mean_difference": 0.737, "mean_absolute_difference_as_percent_of_the_mean_size": 12.5, "mean_absolute_difference_in_changes_between_members_as_percent_of_their_mean_size": 5.6}, "HSE06 against r²SCAN+rVV10": {"on_each_member's_sign": {"agree": 3, "disagree": 0}, "on_each_pair's_order": {"agree": 3, "disagree": 0}, "mean_difference": 0.633, "mean_absolute_difference_as_percent_of_the_mean_size": 10.7, "mean_absolute_difference_in_changes_between_members_as_percent_of_their_mean_size": 5.6}}}, {"quantity": "the energy of the change from the bare film, against free NH3 and H2O at 0 K, in eV for each (O replaced by NH)", "methods_and_checks": ["Single points, in VASP unless another code is named, on r²SCAN+rVV10 structures that the learned potential PET-MAD searched, at 0 K with static nuclei. One-shot HSE06 is HSE06's energy and levels on r²SCAN+rVV10's orbitals, without self-consistency. It hasn't been checked against measurements. A search with twice the effort, from another seed, found a lower form, by over 0.02 J/m², in 3 of 34 films with an ending or moved ions that keep their phase. The largest gain was 0.09 J/m², or 8% of their mean surface energy. The records give the forms so found, but a film with no such start may have missed as much."], "members": [{"member": "HfO2", "r²SCAN+rVV10": 1.018, "r²SCAN": 1.059, "PBEsol": 0.909, "LDA": 0.881, "one-shot HSE06": 0.954, "HSE06": 0.952}, {"member": "ZrO2", "r²SCAN+rVV10": 1.05, "r²SCAN": 1.089, "PBEsol": 0.939, "LDA": 0.914, "one-shot HSE06": 0.982, "HSE06": 0.984}, {"member": "Hf0.5Zr0.5O2", "r²SCAN+rVV10": 1.031, "r²SCAN": 1.067, "PBEsol": 0.918, "LDA": 0.902, "one-shot HSE06": 0.956, "HSE06": 0.955}], "agreement": {"margin": 0.03, "all methods": {"on_each_member's_sign": {"agree": 3, "disagree": 0}, "on_each_pair's_order": {"agree": 0, "disagree": 0, "too_close_to_tell": 3}}, "r²SCAN against r²SCAN+rVV10": {"on_each_member's_sign": {"agree": 3, "disagree": 0}, "on_each_pair's_order": {"agree": 0, "disagree": 0, "too_close_to_tell": 3}, "mean_difference": 0.0387, "mean_absolute_difference_as_percent_of_the_mean_size": 3.7, "mean_absolute_difference_in_changes_between_members_as_percent_of_their_mean_size": null}, "PBEsol against r²SCAN+rVV10": {"on_each_member's_sign": {"agree": 3, "disagree": 0}, "on_each_pair's_order": {"agree": 0, "disagree": 0, "too_close_to_tell": 3}, "mean_difference": -0.111, "mean_absolute_difference_as_percent_of_the_mean_size": 10.7, "mean_absolute_difference_in_changes_between_members_as_percent_of_their_mean_size": null}, "LDA against r²SCAN+rVV10": {"on_each_member's_sign": {"agree": 3, "disagree": 0}, "on_each_pair's_order": {"agree": 1, "disagree": 0, "too_close_to_tell": 2}, "mean_difference": -0.134, "mean_absolute_difference_as_percent_of_the_mean_size": 13.0, "mean_absolute_difference_in_changes_between_members_as_percent_of_their_mean_size": null}, "one-shot HSE06 against r²SCAN+rVV10": {"on_each_member's_sign": {"agree": 3, "disagree": 0}, "on_each_pair's_order": {"agree": 0, "disagree": 0, "too_close_to_tell": 3}, "mean_difference": -0.069, "mean_absolute_difference_as_percent_of_the_mean_size": 6.7, "mean_absolute_difference_in_changes_between_members_as_percent_of_their_mean_size": null}, "HSE06 against r²SCAN+rVV10": {"on_each_member's_sign": {"agree": 3, "disagree": 0}, "on_each_pair's_order": {"agree": 1, "disagree": 0, "too_close_to_tell": 2}, "mean_difference": -0.0693, "mean_absolute_difference_as_percent_of_the_mean_size": 6.7, "mean_absolute_difference_in_changes_between_members_as_percent_of_their_mean_size": null}}}, {"quantity": "the mean surface stress, in N/m", "methods_and_checks": ["Single points, in VASP unless another code is named, on r²SCAN+rVV10 structures that the learned potential PET-MAD searched, at 0 K with static nuclei. One-shot HSE06 is HSE06's energy and levels on r²SCAN+rVV10's orbitals, without self-consistency. It hasn't been checked against measurements. A search with twice the effort, from another seed, found a lower form, by over 0.02 J/m², in 3 of 34 films with an ending or moved ions that keep their phase. The largest gain was 0.09 J/m², or 8% of their mean surface energy. The records give the forms so found, but a film with no such start may have missed as much."], "members": [{"member": "HfO2", "r²SCAN+rVV10": 0.08}, {"member": "ZrO2", "r²SCAN+rVV10": 0.29}, {"member": "Hf0.5Zr0.5O2", "r²SCAN+rVV10": -0.11}]}]}